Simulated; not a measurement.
{"formula": "YIr2Ge2", "space_group": "I4/mmm", "property": "Mössbauer parameters", "of": {"nucleus": "193Ir"}, "method": {"name": "r²SCAN", "program": "dft", "known_error": "These runs use's own PAW data, which differ from the ground state's."}, "notes": ["Spin–orbit coupling is left out, which can move the gradients at and beside Ir. In our tests it moved some heavy elements' by next to nothing, and Bi's in Bi₂Se₃ by over half."], "structure": {"cell": {"a": 4.135, "c": 10.256}, "sites": [["Y", "2a", 0, 0, 0], ["Ir", "4d", 0, 0.5, 0.25], ["Ge", "4e", 0, 0, 0.3787]], "relaxed_in": "r²SCAN", "starting_structure": "a calculated one from the Alexandria database"}, "values": {"sites": {"Ir": {"isomer_shift_mm_per_s": -0.71, "quadrupole_splitting_mm_per_s": -0.6, "Vzz_1e21_V_per_m2": -3.9, "asymmetry": 0, "Vzz_axis": "along c"}}}, "ground_state": {"method": "r²SCAN", "program": "dft", "energy_above_hull_meV_per_atom": 12, "magnetic_order": "none"}, "notes_on_the_results": {"notes": ["The parameters are for atoms at rest. Velocities are for the γ ray of 73 keV. The splitting has the sign of eQVzz, for the ground level's tabulated quadrupole moment Q of +751 mb (Stone, IAEA, INDC(NDS)-0833, 2021).", "By Löwdin's projections in the DFT code, Ir's d orbitals hold 8.10 electrons, and dxy + dx²−y² − (dxz + dyz)/2 − dz² is −0.14, with z along the axis of Vzz. These counts move charge from anions to cations, so they compare only between sites with like neighbours, and to about 0.03 electron. A positive imbalance makes Vzz more positive, but uneven p orbitals, which aren't counted, often outweigh it.", "The isomer shift is against Ir metal, from the density at the nucleus by a straight line that is fitted to the measured shifts of 7 sites. So few sites make the known error itself unsure, and five of them are complex ions, which we calculated in salts of our own choice."]}, "run_times": {"this_property": ["r²SCAN single point with electric field gradients (5 atoms, 4,608 k-points): 54 s on 4 vCPUs (Intel Xeon).", "r²SCAN single point with electric field gradients on a coarser k-mesh as a check (5 atoms, 2,025 k-points): 13 s on 4 vCPUs (Intel Xeon).", "r²SCAN single point (5 atoms, 972 k-points): 13 s on 4 vCPUs (AMD EPYC).", "Together these used 5.3 vCPU-minutes."]}}